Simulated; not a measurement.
{"formula": "Y4IrIn", "space_group": "F-43m", "property": "magnetic moments under pressure", "method": {"name": "r²SCAN, from cells of slightly less and more volume with the shape and atoms relaxed, at 0 K", "program": "dft", "known_error": "In our tests of r²SCAN on three strongly magnetic metals, the net moment's fall with pressure was within 12% of the measured one in two of them, but three times too small in YFe₂, and in 29 crystals whose d ln m/d ln V was 1 or more, another meta-GGA found no magnetic order in half, and typically differed by a factor of two in the rest."}, "notes": ["The values leave out spin–orbit coupling."], "caution": "The crystal's structure or ground state is in some doubt; see the notes after the results.", "values": {"log_moment_slope_with_log_volume": null, "hydrostatic_bulk_modulus_GPa": 68.1}, "structure": {"cell": {"a": 13.688}, "sites": [["Y", "16e", 0.0987, 0.0987, 0.0987], ["Y", "24f", 0.3093, 0, 0], ["Y", "24g", 0.5581, 0.25, 0.25], ["Ir", "16e", 0.8907, 0.8907, 0.8907], ["In", "16e", 0.333, 0.333, 0.333]], "relaxed_in": "r²SCAN", "starting_structure": "a calculated one from the Materials Project"}, "ground_state": {"method": "r²SCAN", "program": "dft", "energy_above_hull_meV_per_atom": 7, "magnetic_order": "ferromagnetic", "kind_of_order_is_decided_in_this_method": false}, "notes_on_the_results": {"notes": ["With 2% less and more volume (steps of 0.02 in ln V), and the shape and atoms relaxed, in the same magnetic order, the pressure changes by +1.42 and −1.31 GPa, which is a bulk modulus of 68.1 GPa.", "The remaining notes are on the crystal's structure and ground state.", "DFT often gives a metal weak moments that the real one lacks, so this one's may not be real.", "A first run with spin–orbit coupling lost most or all of the spin moments, or their order. So the values with the coupling are from a repeat from larger moments, which ended with a slightly lower free energy. The two states lie too close for this k-mesh and smearing to rank, so the coupling may yet remove the moments. On the same coarse k-mesh, a run without the coupling has 66% of the ground state's net moment, so these runs can't show what the coupling does to the ground state's own moments. The first runs, with the coupling and without it, were on the DFT code, and the repeats on 0.2.0."]}, "run_times": {"this_property": ["r²SCAN relaxation in a fixed cell, 3 runs (24 atoms, 5×5×5 k-mesh, spin-polarised): from 1.8 min (3 steps) to 2.8 min (4 steps) on 16 vCPUs (AMD EPYC), summing to 6.8 min."]}}